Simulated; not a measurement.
{"formula": "Ca2ZrPt4Ga3", "space_group": "P-4m2", "property": "electric field gradients and quadrupole couplings", "method": {"name": "r²SCAN", "program": "dft", "known_error": "These runs use's own PAW data, which differ from the ground state's."}, "notes": ["The gradients are for atoms at rest. Vzz is the tensor's principal value of largest size. A coupling is the size of eQVzz/h, for the isotope's tabulated quadrupole moment Q (Stone, IAEA, INDC(NDS)-0833, 2021). A site's number counts its element's sites in the structure's order.", "Spin–orbit coupling is left out, which can move the gradients at and beside Pt. In our tests it moved some heavy elements' by next to nothing, and Bi's in Bi₂Se₃ by over half."], "caution": "Some of these results are doubtful; see the notes after them.", "structure": {"cell": {"a": 4.153, "c": 11.232}, "sites": [["Ca", "2g", 0, 0.5, 0.2644], ["Zr", "1a", 0, 0, 0], ["Pt", "1c", 0.5, 0.5, 0.5], ["Pt", "1d", 0, 0, 0.5], ["Pt", "2g", 0, 0.5, 0.8495], ["Ga", "1b", 0.5, 0.5, 0], ["Ga", "2g", 0, 0.5, 0.6287]], "relaxed_in": "r²SCAN", "starting_structure": "a calculated one from the Alexandria database"}, "values": {"sites": {"Ca": {"Vzz_1e21_V_per_m2": 1.14, "asymmetry": 0.23, "isotope": "43Ca", "quadrupole_coupling_size_MHz": 1.12, "highest_NQR_line_MHz": 0.24}, "Zr": {"Vzz_1e21_V_per_m2": 4.29, "asymmetry": 0.0, "isotope": "91Zr", "quadrupole_coupling_size_MHz": 18.3, "highest_NQR_line_MHz": 5.48}, "Pt1": {"Vzz_1e21_V_per_m2": 14.8, "asymmetry": 0.0, "Vzz_axis": "along c"}, "Pt2": {"Vzz_1e21_V_per_m2": 10.9, "asymmetry": 0.0, "Vzz_axis": "along c"}, "Pt3": {"Vzz_1e21_V_per_m2": 32.8, "asymmetry": 0.36, "Vzz_axis": "at right angles to c"}, "Ga1": {"Vzz_1e21_V_per_m2": 2.65, "asymmetry": 0.0, "isotope": "69Ga", "quadrupole_coupling_size_MHz": 11.0, "highest_NQR_line_MHz": 5.49}, "Ga2": {"Vzz_1e21_V_per_m2": -6.47, "asymmetry": 0.01, "isotope": "69Ga", "quadrupole_coupling_size_MHz": 26.8, "highest_NQR_line_MHz": 13.4}}}, "ground_state": {"method": "r²SCAN", "program": "dft", "energy_above_hull_meV_per_atom": 57, "magnetic_order": "none"}, "notes_on_the_results": {"notes": ["By Löwdin's projections in the DFT code, Pt1's d orbitals hold 9.01 electrons, and dxy + dx²−y² − (dxz + dyz)/2 − dz² is −0.10, with z along the axis of Vzz; Pt2's d orbitals hold 9.01 electrons, and dxy + dx²−y² − (dxz + dyz)/2 − dz² is −0.08, with z along the axis of Vzz; Pt3's d orbitals hold 8.97 electrons, and dxy + dx²−y² − (dxz + dyz)/2 − dz² is +0.02, with z along the axis of Vzz. These counts move charge from anions to cations, so they compare only between sites with like neighbours, and to about 0.03 electron. A positive imbalance makes Vzz more positive, but uneven p orbitals, which aren't counted, often outweigh it.", "The gradient at Pt1, Pt2 and Pt3 is what is left of large parts that cancel.", "At Ca, Zr, Ga1 and Ga2, a coarser mesh of k-points may change the gradient by up to a quarter, or by 0.04 × 10²¹ V/m² where it is small.", "We haven't compared a gradient at Pt1, Pt2 and Pt3 with measurement, so the known error doesn't cover it."]}, "run_times": {"this_property": ["r²SCAN single point with electric field gradients (10 atoms, 1,960 k-points): 99 s on 4 vCPUs (Intel Xeon).", "r²SCAN single point with electric field gradients on a coarser k-mesh as a check (10 atoms, 968 k-points): 2.2 min on 4 vCPUs (Intel Xeon).", "r²SCAN single point (10 atoms, 432 k-points): 45 s on 4 vCPUs (AMD EPYC).", "Together these used 18 vCPU-minutes."]}}